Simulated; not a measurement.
{"formula": "CsTlGeBr2Cl2", "space_group": "I4mm", "property": "refractive index and optical absorption", "method": {"name": "r²SCAN+rVV10 by independent particles, moved to HSE06's gap, without excitons, local fields, phonons or spin–orbit coupling", "program": "dft", "known_error": "In our tests on 54 crystals with direct gaps over 1.2 eV, it missed the refractive index measured below the gap by 3% on average, while Abbe numbers were about a quarter too high, and absorption near the edge was often only half the measured."}, "notes": ["If p, d or f levels of Tl form a band edge, spin–orbit coupling mixes them, which can shrink the spread between polarisations.", "The onsets share the error of HSE06's gap. In our tests on 150 semiconductors to which it gave 1 to 4 eV, HSE06 missed the measured gap by 0.3 eV on average, and was up to about 1 eV too narrow in ionic ones.", "If this is a halide perovskite, its gap with the coupling is far too narrow: in our tests by 0.5 eV with germanium, and in static cubic cells by 1.1 to 2.1 with tin and 1.5 with lead.", "Coordinates of k are in the reciprocal axes of the conventional cell.", "The remaining notes are on the crystal's structure and ground state.", "Without spin–orbit coupling, the gap in r²SCAN+rVV10 of a halide of Tl or Pb is typically about 10% too narrow."], "caution": "Some of these results are doubtful; see the notes after them.", "values": {"refractive_index_at_long_wavelengths": 2.17, "electronic_permittivity": 4.71, "refractive_index_at_589_nm": 2.53, "refractive_index_at_589_nm_by_polarisation": {"across c": 2.67, "along c": 2.24}, "birefringence_at_long_wavelengths": 0.071, "birefringence_at_589_nm": 0.429, "abbe_number": null, "onset_of_direct_absorption_at_1_per_μm_eV": 2.17, "onset_above_band_gap_eV": 0.01, "onset_of_direct_absorption_at_10_per_μm_eV": 2.46, "direct_absorption_at_589_nm_per_μm": 0, "efficiency_of_an_ideal_solar_cell_0.5_μm_thick_by_direct_absorption_percent": 19.0}, "structure": {"cell": {"a": 5.188, "c": 17.107}, "sites": [["Cs", "2a", 0, 0, 0], ["Tl", "2a", 0, 0, 0.277], ["Ge", "2a", 0, 0, 0.642], ["Br", "2a", 0, 0, 0.4619], ["Br", "2a", 0, 0, 0.7952], ["Cl", "4b", 0, 0.5, 0.1429]], "relaxed_in": "r²SCAN+rVV10", "starting_structure": "a calculated one from the Open Quantum Materials Database"}, "ground_state": {"method": "r²SCAN+rVV10", "program": "dft", "energy_above_hull_meV_per_atom": 42, "magnetic_order": "none"}, "notes_on_the_results": {"notes": ["Every transition is moved up by 0.46 eV, which makes the least direct gap 2.17 eV, as in HSE06. That is also its band gap, to within 0.02 eV.", "The transition across r²SCAN+rVV10's least direct gap, at the zone-boundary point k = (0.5, 0.5, 0), is allowed: its Kane energy 2|p|²/m is 4.08 eV, as a mean over polarisations (6.1 across c and 0.00 along c). Another strong transition lies only 0.08 eV higher, and isn't counted.", "Some polarisation reaches 1 per μm at 2.17 eV, and at 3.29 eV all of them do, a spread of 1.11 eV. By axis, it is first reached at 2.17 eV across c and 3.29 eV along c.", "Up to 9 eV, the mean ε₂, smoothed by 0.1 eV, has peaks of 3.1 at 3.8 eV, 4.9 at 4.7 eV, 6.2 at 5.7 eV and 3.6 at 7.8 eV.", "The mean index doesn't rise from 656 nm to 486, where it is 2.37 and 2.36, so it has no Abbe number.", "Sunlight (AM1.5G) offers 11.3 mA/cm² above the band gap of 2.16 eV, of which a film 500 nm thick on a mirror, with no reflection at its front, absorbs 11.0. With only the radiative loss of a perfect absorber with that gap, a film's efficiency would be 19.0%.", "Spin–orbit coupling, which is left out, narrows the least direct gap by 0.05 eV, and may move the onsets by as much."]}, "run_times": {"this_property": ["HSE06 single point with band energies (7 atoms, 75 k-points, bands at 2 k-points): 22 s on 16 vCPUs (Intel Xeon).", "r²SCAN+rVV10 single point with independent-particle optics (7 atoms, 72 k-points, 73 bands, k·p interpolation between the k-points): 22 s on 4 vCPUs (Intel Xeon).", "r²SCAN+rVV10 single point with independent-particle optics (7 atoms, 72 k-points, 1 k-point for the optics, 15 empty bands): 22 s on 4 vCPUs (Intel Xeon).", "Together these used 8.8 vCPU-minutes."]}}